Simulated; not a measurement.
{"series": "Core levels after adsorption of iPrOH on the metals, nitrides and oxides that meet in selective deposition", "what_changes": "the surface", "about": "These values are gathered from the members' own records, and the series may have further members that aren't given here. A pair of members is compared in the methods that have both. The methods disagree on it if two put it in opposite orders, each by more than any stated margin, and it's otherwise too close to tell if one is within that margin. Signs are counted likewise. A percentage is null where the mean size is within the margin. Agreement between methods doesn't show that they're right.", "quantities": [{"quantity": "O 1s binding energy from the Fermi level, in eV", "methods_and_checks": ["Plane-wave PAW DFT in VASP 6.6.1, as the difference of total energies with and without a core hole, corrected on a surface for the hole's periodic images. Each functional takes the same structure, which r²SCAN+rVV10 in our DFT code relaxed, mostly from a learned potential's proposal. Each element's binding energies are tied to one measured line, so the functionals' agreement on their size shows little, and it's their changes between members that test them. The runs have a frozen core, and on our test molecules r²SCAN's 2p shifts of Al, Si, P and S were on average 6 to 7% larger than all-electron PySCF's, by up to 0.6 eV, and some metals' were off by as large a share or more. A small shift whose initial- and final-state parts nearly cancel can be off by a larger one. A member with unlike atoms of an element gives the sort that its note names. Unless the quantity names an element, that atom can be of another element from one member to the next, as the one that binds comes first. Outside metals each face has its own zero, its vacuum level, so a change of binding energy between faces includes that of their potentials, and spectra wouldn't show it as it stands. Members can differ in their site and coverage, and their own records have the known errors."], "members": [{"member": "bare Cu(111)", "note": "1s of O in iPrOH, bonded to H and C, and to Cu of the surface", "r²SCAN": 532.7, "RPBE": 532.7, "PBEsol": 532.67}, {"member": "bare Co(0001)", "note": "1s of O in iPrOH, bonded to H and C, and to Co of the surface; its own record has a doubt. With a hole in every cell the work function is under 2 eV, so the species probably draws too many electrons.", "r²SCAN": 532.55, "RPBE": 532.75, "PBEsol": 532.74}, {"member": "bare Ru(0001)", "note": "1s of O in iPrOH, bonded to H and C, and to Ru of the surface", "r²SCAN": 532.79, "RPBE": 532.77, "PBEsol": 532.77}, {"member": "Ru(0001), with a quarter layer of O in hcp hollows (2×2)", "note": "1s of O in iPrOH, bonded to H and C, and to Ru of the surface", "r²SCAN": 532.94, "RPBE": 532.95, "PBEsol": 532.96}, {"member": "bare Mo(110)", "note": "1s of O in iPrOH, bonded to H and C, and to 2 Mo of the surface", "r²SCAN": 533.73, "RPBE": 533.68, "PBEsol": 533.74}, {"member": "Mo(110), with half a layer of O in threefold hollows (2×1)", "note": "1s of O in iPrOH, bonded to H and C, and to 2 Mo of the surface", "r²SCAN": 533.61, "RPBE": 533.58, "PBEsol": 533.62}, {"member": "bare W(110)", "note": "1s of O in iPrOH, bonded to H and C, and to W of the surface; its sort is unchecked against measurements", "r²SCAN": 533.48, "RPBE": 533.48, "PBEsol": 533.52}, {"member": "bare TiN(100)", "note": "1s of O in iPrOH, bonded to H and C, and to Ti of the surface; its own record has a doubt; its sort is unchecked against measurements. With a hole in every cell the work function is under 2 eV, so the species probably draws too many electrons.", "r²SCAN": 534.22, "RPBE": 534.09, "PBEsol": 534.06}], "agreement": {"margin": 0.1, "all methods": {"on_each_member's_sign": {"agree": 8, "disagree": 0}, "on_each_pair's_order": {"agree": 23, "disagree": 0, "too_close_to_tell": 5}}, "RPBE against r²SCAN": {"on_each_member's_sign": {"agree": 8, "disagree": 0}, "on_each_pair's_order": {"agree": 23, "disagree": 0, "too_close_to_tell": 5}, "mean_difference": -0.0025, "mean_absolute_difference_as_percent_of_the_mean_size": 0.0, "mean_absolute_difference_in_changes_between_members_as_percent_of_their_mean_size": 13.7}, "PBEsol against r²SCAN": {"on_each_member's_sign": {"agree": 8, "disagree": 0}, "on_each_pair's_order": {"agree": 24, "disagree": 0, "too_close_to_tell": 4}, "mean_difference": 0.0075, "mean_absolute_difference_as_percent_of_the_mean_size": 0.0, "mean_absolute_difference_in_changes_between_members_as_percent_of_their_mean_size": 14.7}}}, {"quantity": "shift from free iPrOH's O bonded to H and C, in eV", "methods_and_checks": ["Plane-wave PAW DFT in VASP 6.6.1, as the difference of total energies with and without a core hole, corrected on a surface for the hole's periodic images. Each functional takes the same structure, which r²SCAN+rVV10 in our DFT code relaxed, mostly from a learned potential's proposal. Each element's binding energies are tied to one measured line, so the functionals' agreement on their size shows little, and it's their changes between members that test them. The runs have a frozen core, and on our test molecules r²SCAN's 2p shifts of Al, Si, P and S were on average 6 to 7% larger than all-electron PySCF's, by up to 0.6 eV, and some metals' were off by as large a share or more. A small shift whose initial- and final-state parts nearly cancel can be off by a larger one. A member with unlike atoms of an element gives the sort that its note names. Unless the quantity names an element, that atom can be of another element from one member to the next, as the one that binds comes first. Outside metals each face has its own zero, its vacuum level, so a change of binding energy between faces includes that of their potentials, and spectra wouldn't show it as it stands. Members can differ in their site and coverage, and their own records have the known errors."], "members": [{"member": "bare Cu(111)", "note": "1s of O in iPrOH, bonded to H and C, and to Cu of the surface; counted from free iPrOH's O bonded to H and C", "r²SCAN": -0.95, "RPBE": -1.15, "PBEsol": -0.97}, {"member": "bare Co(0001)", "note": "1s of O in iPrOH, bonded to H and C, and to Co of the surface; counted from free iPrOH's O bonded to H and C; its own record has a doubt. With a hole in every cell the work function is under 2 eV, so the species probably draws too many electrons.", "r²SCAN": -0.93, "RPBE": -0.92, "PBEsol": -0.72}, {"member": "bare Ru(0001)", "note": "1s of O in iPrOH, bonded to H and C, and to Ru of the surface; counted from free iPrOH's O bonded to H and C", "r²SCAN": -0.65, "RPBE": -0.82, "PBEsol": -0.62}, {"member": "Ru(0001), with a quarter layer of O in hcp hollows (2×2)", "note": "1s of O in iPrOH, bonded to H and C, and to Ru of the surface; counted from free iPrOH's O bonded to H and C", "r²SCAN": -0.34, "RPBE": -0.48, "PBEsol": -0.3}, {"member": "bare Mo(110)", "note": "1s of O in iPrOH, bonded to H and C, and to 2 Mo of the surface; counted from free iPrOH's O bonded to H and C", "r²SCAN": -0.13, "RPBE": -0.33, "PBEsol": -0.08}, {"member": "Mo(110), with half a layer of O in threefold hollows (2×1)", "note": "1s of O in iPrOH, bonded to H and C, and to 2 Mo of the surface; counted from free iPrOH's O bonded to H and C", "r²SCAN": 0.21, "RPBE": 0.02, "PBEsol": 0.21}, {"member": "bare W(110)", "note": "1s of O in iPrOH, bonded to H and C, and to W of the surface; counted from free iPrOH's O bonded to H and C; its sort is unchecked against measurements", "r²SCAN": -0.1, "RPBE": -0.3, "PBEsol": -0.12}, {"member": "bare TiN(100)", "note": "1s of O in iPrOH, bonded to H and C, and to Ti of the surface; counted from free iPrOH's O bonded to H and C; its own record has a doubt; its sort is unchecked against measurements. With a hole in every cell the work function is under 2 eV, so the species probably draws too many electrons.", "r²SCAN": -1.57, "RPBE": -1.74, "PBEsol": -1.59}, {"member": "hydroxylated α-Al₂O₃(0001), with 15.3 bridging OH per nm²", "note": "1s of O in iPrOH (which has no bond to the surface), bonded to H and C; counted from free iPrOH's O bonded to H and C", "r²SCAN": -1.95, "HSE06": -1.97, "PBEsol": -1.97}, {"member": "hydroxylated monoclinic HfO₂(-111), with 2.3 terminal OH and 2.3 bridging OH per nm²", "note": "1s of O in iPrOH, bonded to H and C, and to Hf of the surface; counted from free iPrOH's O bonded to H and C; its sort is unchecked against measurements", "r²SCAN": -0.87, "HSE06": -0.86, "PBEsol": -0.93}, {"member": "amorphous SiO₂ with 4.1 OH per nm²", "note": "1s of O in iPrOH (which has no bond to the surface), bonded to H and C; counted from free iPrOH's O bonded to H and C; its sort is unchecked against measurements", "r²SCAN": -0.2, "HSE06": -0.21, "PBEsol": -0.25}, {"member": "α-cristobalite SiO₂(101) with 4.9 single silanols per nm²", "note": "1s of O in iPrOH (which has no bond to the surface), bonded to H and C; counted from free iPrOH's O bonded to H and C; its sort is unchecked against measurements", "r²SCAN": 0.13, "HSE06": 0.13, "PBEsol": 0.12}, {"member": "α-cristobalite SiO₂(101) with 2.4 OSiMe₃ and 2.4 OH per nm²", "note": "1s of O in iPrOH (which has no bond to the surface), bonded to H and C; counted from free iPrOH's O bonded to H and C; its sort is unchecked against measurements", "r²SCAN": -1.03, "HSE06": -1.05, "PBEsol": -1.08}], "agreement": {"margin": 0.1, "all methods": {"on_each_member's_sign": {"agree": 10, "disagree": 0, "too_close_to_tell": 3}, "on_each_pair's_order": {"agree": 67, "disagree": 0, "too_close_to_tell": 11}}, "PBEsol against r²SCAN": {"on_each_member's_sign": {"agree": 11, "disagree": 0, "too_close_to_tell": 2}, "on_each_pair's_order": {"agree": 67, "disagree": 0, "too_close_to_tell": 11}, "mean_difference": 0.00615, "mean_absolute_difference_as_percent_of_the_mean_size": 6.4, "mean_absolute_difference_in_changes_between_members_as_percent_of_their_mean_size": 9.0}, "RPBE against r²SCAN": {"on_each_member's_sign": {"agree": 6, "disagree": 0, "too_close_to_tell": 2}, "on_each_pair's_order": {"agree": 25, "disagree": 0, "too_close_to_tell": 3}, "mean_difference": -0.157, "mean_absolute_difference_as_percent_of_the_mean_size": 26.2, "mean_absolute_difference_in_changes_between_members_as_percent_of_their_mean_size": 9.7}, "HSE06 against r²SCAN": {"on_each_member's_sign": {"agree": 5, "disagree": 0}, "on_each_pair's_order": {"agree": 10, "disagree": 0}, "mean_difference": -0.008, "mean_absolute_difference_as_percent_of_the_mean_size": 1.4, "mean_absolute_difference_in_changes_between_members_as_percent_of_their_mean_size": 1.6}}}, {"quantity": "C 1s binding energy from the Fermi level, in eV", "methods_and_checks": ["Plane-wave PAW DFT in VASP 6.6.1, as the difference of total energies with and without a core hole, corrected on a surface for the hole's periodic images. Each functional takes the same structure, which r²SCAN+rVV10 in our DFT code relaxed, mostly from a learned potential's proposal. Each element's binding energies are tied to one measured line, so the functionals' agreement on their size shows little, and it's their changes between members that test them. The runs have a frozen core, and on our test molecules r²SCAN's 2p shifts of Al, Si, P and S were on average 6 to 7% larger than all-electron PySCF's, by up to 0.6 eV, and some metals' were off by as large a share or more. A small shift whose initial- and final-state parts nearly cancel can be off by a larger one. A member with unlike atoms of an element gives the sort that its note names. Unless the quantity names an element, that atom can be of another element from one member to the next, as the one that binds comes first. Outside metals each face has its own zero, its vacuum level, so a change of binding energy between faces includes that of their potentials, and spectra wouldn't show it as it stands. Members can differ in their site and coverage, and their own records have the known errors."], "members": [{"member": "bare Cu(111)", "note": "1s of C in iPrOH, bonded to H, O and 2 C", "r²SCAN": 286.44, "RPBE": 286.41, "PBEsol": 286.36}, {"member": "bare Co(0001)", "note": "1s of C in iPrOH, bonded to H, O and 2 C", "r²SCAN": 286.37, "RPBE": 286.35, "PBEsol": 286.31}, {"member": "bare Ru(0001)", "note": "1s of C in iPrOH, bonded to H, O and 2 C", "r²SCAN": 286.29, "RPBE": 286.23, "PBEsol": 286.19}, {"member": "Ru(0001), with a quarter layer of O in hcp hollows (2×2)", "note": "1s of C in iPrOH, bonded to H, O and 2 C", "r²SCAN": 286.44, "RPBE": 286.43, "PBEsol": 286.38}, {"member": "bare Mo(110)", "note": "1s of C in iPrOH, bonded to H, O and 2 C", "r²SCAN": 286.83, "RPBE": 286.71, "PBEsol": 286.7}, {"member": "Mo(110), with half a layer of O in threefold hollows (2×1)", "note": "1s of C in iPrOH, bonded to H, O and 2 C", "r²SCAN": 286.84, "RPBE": 286.77, "PBEsol": 286.76}, {"member": "bare W(110)", "note": "1s of C in iPrOH, bonded to H, O and 2 C; its sort is unchecked against measurements", "r²SCAN": 286.83, "RPBE": 286.79, "PBEsol": 286.78}, {"member": "bare TiN(100)", "note": "1s of C in iPrOH, bonded to H, O and 2 C; its own record has a doubt; its sort is unchecked against measurements. With a hole in every cell the work function is under 2 eV, so the species probably draws too many electrons.", "r²SCAN": 288.08, "RPBE": 287.93, "PBEsol": 287.88}], "agreement": {"margin": 0.1, "all methods": {"on_each_member's_sign": {"agree": 8, "disagree": 0}, "on_each_pair's_order": {"agree": 21, "disagree": 0, "too_close_to_tell": 7}}, "RPBE against r²SCAN": {"on_each_member's_sign": {"agree": 8, "disagree": 0}, "on_each_pair's_order": {"agree": 21, "disagree": 0, "too_close_to_tell": 7}, "mean_difference": -0.0625, "mean_absolute_difference_as_percent_of_the_mean_size": 0.0, "mean_absolute_difference_in_changes_between_members_as_percent_of_their_mean_size": 9.9}, "PBEsol against r²SCAN": {"on_each_member's_sign": {"agree": 8, "disagree": 0}, "on_each_pair's_order": {"agree": 21, "disagree": 0, "too_close_to_tell": 7}, "mean_difference": -0.095, "mean_absolute_difference_as_percent_of_the_mean_size": 0.0, "mean_absolute_difference_in_changes_between_members_as_percent_of_their_mean_size": 9.2}}}, {"quantity": "shift from free iPrOH's C bonded to H, O and 2 C, in eV", "methods_and_checks": ["Plane-wave PAW DFT in VASP 6.6.1, as the difference of total energies with and without a core hole, corrected on a surface for the hole's periodic images. Each functional takes the same structure, which r²SCAN+rVV10 in our DFT code relaxed, mostly from a learned potential's proposal. Each element's binding energies are tied to one measured line, so the functionals' agreement on their size shows little, and it's their changes between members that test them. The runs have a frozen core, and on our test molecules r²SCAN's 2p shifts of Al, Si, P and S were on average 6 to 7% larger than all-electron PySCF's, by up to 0.6 eV, and some metals' were off by as large a share or more. A small shift whose initial- and final-state parts nearly cancel can be off by a larger one. A member with unlike atoms of an element gives the sort that its note names. Unless the quantity names an element, that atom can be of another element from one member to the next, as the one that binds comes first. Outside metals each face has its own zero, its vacuum level, so a change of binding energy between faces includes that of their potentials, and spectra wouldn't show it as it stands. Members can differ in their site and coverage, and their own records have the known errors."], "members": [{"member": "bare Cu(111)", "note": "1s of C in iPrOH, bonded to H, O and 2 C; counted from free iPrOH's C bonded to H, O and 2 C", "r²SCAN": -0.96, "RPBE": -1.15, "PBEsol": -1.03}, {"member": "bare Co(0001)", "note": "1s of C in iPrOH, bonded to H, O and 2 C; counted from free iPrOH's C bonded to H, O and 2 C", "r²SCAN": -0.87, "RPBE": -1.03, "PBEsol": -0.9}, {"member": "bare Ru(0001)", "note": "1s of C in iPrOH, bonded to H, O and 2 C; counted from free iPrOH's C bonded to H, O and 2 C", "r²SCAN": -0.92, "RPBE": -1.07, "PBEsol": -0.94}, {"member": "Ru(0001), with a quarter layer of O in hcp hollows (2×2)", "note": "1s of C in iPrOH, bonded to H, O and 2 C; counted from free iPrOH's C bonded to H, O and 2 C", "r²SCAN": -0.6, "RPBE": -0.72, "PBEsol": -0.62}, {"member": "bare Mo(110)", "note": "1s of C in iPrOH, bonded to H, O and 2 C; counted from free iPrOH's C bonded to H, O and 2 C", "r²SCAN": -0.79, "RPBE": -1.01, "PBEsol": -0.86}, {"member": "Mo(110), with half a layer of O in threefold hollows (2×1)", "note": "1s of C in iPrOH, bonded to H, O and 2 C; counted from free iPrOH's C bonded to H, O and 2 C", "r²SCAN": -0.31, "RPBE": -0.49, "PBEsol": -0.39}, {"member": "bare W(110)", "note": "1s of C in iPrOH, bonded to H, O and 2 C; counted from free iPrOH's C bonded to H, O and 2 C; its sort is unchecked against measurements", "r²SCAN": -0.51, "RPBE": -0.7, "PBEsol": -0.61}, {"member": "bare TiN(100)", "note": "1s of C in iPrOH, bonded to H, O and 2 C; counted from free iPrOH's C bonded to H, O and 2 C; its own record has a doubt; its sort is unchecked against measurements. With a hole in every cell the work function is under 2 eV, so the species probably draws too many electrons.", "r²SCAN": -1.46, "RPBE": -1.61, "PBEsol": -1.52}, {"member": "hydroxylated α-Al₂O₃(0001), with 15.3 bridging OH per nm²", "note": "1s of C in iPrOH (which has no bond to the surface), bonded to H, O and 2 C; counted from free iPrOH's C bonded to H, O and 2 C", "r²SCAN": -1.08, "HSE06": -1.08, "PBEsol": -1.11}, {"member": "hydroxylated monoclinic HfO₂(-111), with 2.3 terminal OH and 2.3 bridging OH per nm²", "note": "1s of C in iPrOH, bonded to H, O and 2 C; counted from free iPrOH's C bonded to H, O and 2 C; its sort is unchecked against measurements", "r²SCAN": -0.58, "HSE06": -0.55, "PBEsol": -0.66}, {"member": "amorphous SiO₂ with 4.1 OH per nm²", "note": "1s of C in iPrOH (which has no bond to the surface), bonded to H, O and 2 C; counted from free iPrOH's C bonded to H, O and 2 C; its sort is unchecked against measurements", "r²SCAN": -0.19, "HSE06": -0.19, "PBEsol": -0.26}, {"member": "α-cristobalite SiO₂(101) with 4.9 single silanols per nm²", "note": "1s of C in iPrOH (which has no bond to the surface), bonded to H, O and 2 C; counted from free iPrOH's C bonded to H, O and 2 C; its sort is unchecked against measurements", "r²SCAN": 0.26, "HSE06": 0.27, "PBEsol": 0.23}, {"member": "α-cristobalite SiO₂(101) with 2.4 OSiMe₃ and 2.4 OH per nm²", "note": "1s of C in iPrOH (which has no bond to the surface), bonded to H, O and 2 C; counted from free iPrOH's C bonded to H, O and 2 C; its sort is unchecked against measurements", "r²SCAN": -0.92, "HSE06": -0.92, "PBEsol": -0.98}], "agreement": {"margin": 0.1, "all methods": {"on_each_member's_sign": {"agree": 13, "disagree": 0}, "on_each_pair's_order": {"agree": 66, "disagree": 0, "too_close_to_tell": 12}}, "PBEsol against r²SCAN": {"on_each_member's_sign": {"agree": 13, "disagree": 0}, "on_each_pair's_order": {"agree": 66, "disagree": 0, "too_close_to_tell": 12}, "mean_difference": -0.0554, "mean_absolute_difference_as_percent_of_the_mean_size": 7.6, "mean_absolute_difference_in_changes_between_members_as_percent_of_their_mean_size": 6.1}, "RPBE against r²SCAN": {"on_each_member's_sign": {"agree": 8, "disagree": 0}, "on_each_pair's_order": {"agree": 22, "disagree": 0, "too_close_to_tell": 6}, "mean_difference": -0.17, "mean_absolute_difference_as_percent_of_the_mean_size": 21.2, "mean_absolute_difference_in_changes_between_members_as_percent_of_their_mean_size": 9.2}, "HSE06 against r²SCAN": {"on_each_member's_sign": {"agree": 5, "disagree": 0}, "on_each_pair's_order": {"agree": 10, "disagree": 0}, "mean_difference": 0.008, "mean_absolute_difference_as_percent_of_the_mean_size": 1.3, "mean_absolute_difference_in_changes_between_members_as_percent_of_their_mean_size": 2.1}}}, {"quantity": "shift from free iPrOH's C bonded to 3 H and C, in eV", "methods_and_checks": ["Plane-wave PAW DFT in VASP 6.6.1, as the difference of total energies with and without a core hole, corrected on a surface for the hole's periodic images. Each functional takes the same structure, which r²SCAN+rVV10 in our DFT code relaxed, mostly from a learned potential's proposal. Each element's binding energies are tied to one measured line, so the functionals' agreement on their size shows little, and it's their changes between members that test them. The runs have a frozen core, and on our test molecules r²SCAN's 2p shifts of Al, Si, P and S were on average 6 to 7% larger than all-electron PySCF's, by up to 0.6 eV, and some metals' were off by as large a share or more. A small shift whose initial- and final-state parts nearly cancel can be off by a larger one. A member with unlike atoms of an element gives the sort that its note names. Unless the quantity names an element, that atom can be of another element from one member to the next, as the one that binds comes first. Outside metals each face has its own zero, its vacuum level, so a change of binding energy between faces includes that of their potentials, and spectra wouldn't show it as it stands. Members can differ in their site and coverage, and their own records have the known errors."], "members": [{"member": "bare Cu(111)", "note": "1s of C in iPrOH, bonded to 3 H and C; counted from free iPrOH's C bonded to 3 H and C; its own record has a doubt. With a hole in every cell the work function is under 2 eV, so the species probably draws too many electrons. Of its like atoms that share a line, only the one with the hole gives the shift. They differ in the gas, so a step to another member can include a change of atom.", "r²SCAN": -0.83, "RPBE": -0.99, "PBEsol": -0.88}, {"member": "bare Co(0001)", "note": "1s of C in iPrOH, bonded to 3 H and C; counted from free iPrOH's C bonded to 3 H and C; its own record has a doubt. With a hole in every cell the work function is under 2 eV, so the species probably draws too many electrons. Of its like atoms that share a line, only the one with the hole gives the shift. They differ in the gas, so a step to another member can include a change of atom.", "r²SCAN": -0.74, "RPBE": -0.87, "PBEsol": -0.76}, {"member": "bare Ru(0001)", "note": "1s of C in iPrOH, bonded to 3 H and C; counted from free iPrOH's C bonded to 3 H and C (the mean of 2 such atoms, at 290.64 eV in r²SCAN, which lie from 290.56 to 290.73)", "r²SCAN": -0.95, "RPBE": -1.09, "PBEsol": -0.98}, {"member": "Ru(0001), with a quarter layer of O in hcp hollows (2×2)", "note": "1s of C in iPrOH, bonded to 3 H and C; counted from free iPrOH's C bonded to 3 H and C (the mean of 2 such atoms, at 290.64 eV in r²SCAN, which lie from 290.56 to 290.73); its own record has a doubt. With a hole in every cell the work function is under 2 eV, so the species probably draws too many electrons.", "r²SCAN": -0.33, "RPBE": -0.34, "PBEsol": -0.31}, {"member": "bare Mo(110)", "note": "1s of C in iPrOH, bonded to 3 H and C; counted from free iPrOH's C bonded to 3 H and C (the mean of 2 such atoms, at 290.64 eV in r²SCAN, which lie from 290.56 to 290.73); its own record has a doubt. With a hole in every cell the work function is under 2 eV, so the species probably draws too many electrons.", "r²SCAN": -0.45, "RPBE": -0.61, "PBEsol": -0.5}, {"member": "Mo(110), with half a layer of O in threefold hollows (2×1)", "note": "1s of C in iPrOH, bonded to 3 H and C; counted from free iPrOH's C bonded to 3 H and C (the mean of 2 such atoms, at 290.64 eV in r²SCAN, which lie from 290.56 to 290.73); its own record has a doubt. With a hole in every cell the work function is under 2 eV, so the species probably draws too many electrons.", "r²SCAN": -0.17, "RPBE": -0.23, "PBEsol": -0.2}, {"member": "bare W(110)", "note": "1s of C in iPrOH, bonded to 3 H and C; counted from free iPrOH's C bonded to 3 H and C (the mean of 2 such atoms, at 290.64 eV in r²SCAN, which lie from 290.56 to 290.73); its own record has a doubt; its sort is unchecked against measurements. With a hole in every cell the work function is under 2 eV, so the species probably draws too many electrons.", "r²SCAN": -0.35, "RPBE": -0.5, "PBEsol": -0.42}, {"member": "bare TiN(100)", "note": "1s of C in iPrOH, bonded to 3 H and C; counted from free iPrOH's C bonded to 3 H and C; its own record has a doubt; its sort is unchecked against measurements. With a hole in every cell the work function is under 2 eV, so the species probably draws too many electrons. Of its like atoms that share a line, only the one with the hole gives the shift. They differ in the gas, so a step to another member can include a change of atom.", "r²SCAN": -1.43, "RPBE": -1.61, "PBEsol": -1.45}, {"member": "hydroxylated α-Al₂O₃(0001), with 15.3 bridging OH per nm²", "note": "1s of C in iPrOH (which has no bond to the surface), bonded to 3 H and C; counted from free iPrOH's C bonded to 3 H and C (the mean of 2 such atoms, at 290.64 eV in r²SCAN, which lie from 290.56 to 290.73)", "r²SCAN": -1.04, "HSE06": -1.03, "PBEsol": -1.09}, {"member": "hydroxylated monoclinic HfO₂(-111), with 2.3 terminal OH and 2.3 bridging OH per nm²", "note": "1s of C in iPrOH, bonded to 3 H and C; counted from free iPrOH's C bonded to 3 H and C (the mean of 2 such atoms, at 290.64 eV in r²SCAN, which lie from 290.56 to 290.73); its sort is unchecked against measurements", "r²SCAN": -0.45, "HSE06": -0.43, "PBEsol": -0.51}, {"member": "amorphous SiO₂ with 4.1 OH per nm²", "note": "1s of C in iPrOH (which has no bond to the surface), bonded to 3 H and C; counted from free iPrOH's C bonded to 3 H and C (the one at 290.73 eV in r²SCAN, 1.52 Å from its heavy neighbour); its sort is unchecked against measurements. Of its like atoms that share a line, only the one with the hole gives the shift. They differ in the gas, so a step to another member can include a change of atom.", "r²SCAN": -0.61, "HSE06": -0.61, "PBEsol": -0.68}, {"member": "α-cristobalite SiO₂(101) with 4.9 single silanols per nm²", "note": "1s of C in iPrOH (which has no bond to the surface), bonded to 3 H and C; counted from free iPrOH's C bonded to 3 H and C (the mean of 2 such atoms, at 290.64 eV in r²SCAN, which lie from 290.56 to 290.73); its sort is unchecked against measurements", "r²SCAN": 0.07, "HSE06": 0.07, "PBEsol": 0.02}, {"member": "α-cristobalite SiO₂(101) with 2.4 OSiMe₃ and 2.4 OH per nm²", "note": "1s of C in iPrOH (which has no bond to the surface), bonded to 3 H and C; counted from free iPrOH's C bonded to 3 H and C (the mean of 2 such atoms, at 290.64 eV in r²SCAN, which lie from 290.56 to 290.73); its sort is unchecked against measurements", "r²SCAN": -0.95, "HSE06": -0.95, "PBEsol": -1.0}], "agreement": {"margin": 0.1, "all methods": {"on_each_member's_sign": {"agree": 12, "disagree": 0, "too_close_to_tell": 1}, "on_each_pair's_order": {"agree": 68, "disagree": 0, "too_close_to_tell": 10}}, "PBEsol against r²SCAN": {"on_each_member's_sign": {"agree": 12, "disagree": 0, "too_close_to_tell": 1}, "on_each_pair's_order": {"agree": 68, "disagree": 0, "too_close_to_tell": 10}, "mean_difference": -0.0408, "mean_absolute_difference_as_percent_of_the_mean_size": 6.8, "mean_absolute_difference_in_changes_between_members_as_percent_of_their_mean_size": 5.6}, "RPBE against r²SCAN": {"on_each_member's_sign": {"agree": 8, "disagree": 0}, "on_each_pair's_order": {"agree": 24, "disagree": 0, "too_close_to_tell": 4}, "mean_difference": -0.124, "mean_absolute_difference_as_percent_of_the_mean_size": 18.9, "mean_absolute_difference_in_changes_between_members_as_percent_of_their_mean_size": 13.1}, "HSE06 against r²SCAN": {"on_each_member's_sign": {"agree": 4, "disagree": 0, "too_close_to_tell": 1}, "on_each_pair's_order": {"agree": 9, "disagree": 0, "too_close_to_tell": 1}, "mean_difference": 0.006, "mean_absolute_difference_as_percent_of_the_mean_size": 1.0, "mean_absolute_difference_in_changes_between_members_as_percent_of_their_mean_size": 1.8}}}, {"quantity": "shift from the substrate's own line, of a surface atom that the species has changed, in eV", "methods_and_checks": ["Plane-wave PAW DFT in VASP 6.6.1, as the difference of total energies with and without a core hole, corrected on a surface for the hole's periodic images. Each functional takes the same structure, which r²SCAN+rVV10 in our DFT code relaxed, mostly from a learned potential's proposal. Each element's binding energies are tied to one measured line, so the functionals' agreement on their size shows little, and it's their changes between members that test them. The runs have a frozen core, and on our test molecules r²SCAN's 2p shifts of Al, Si, P and S were on average 6 to 7% larger than all-electron PySCF's, by up to 0.6 eV, and some metals' were off by as large a share or more. A small shift whose initial- and final-state parts nearly cancel can be off by a larger one. A member with unlike atoms of an element gives the sort that its note names. Unless the quantity names an element, that atom can be of another element from one member to the next, as the one that binds comes first. Outside metals each face has its own zero, its vacuum level, so a change of binding energy between faces includes that of their potentials, and spectra wouldn't show it as it stands. Members can differ in their site and coverage, and their own records have the known errors."], "members": [{"member": "bare Cu(111)", "note": "2p3/2 of surface Cu bonded to 9 Cu, and to O of the species", "r²SCAN": -0.38, "RPBE": -0.38, "PBEsol": -0.39}, {"member": "bare Co(0001)", "note": "2p3/2 of surface Co bonded to 9 Co, and to O of the species; its own record has a doubt", "r²SCAN": -0.1, "RPBE": -0.15, "PBEsol": -0.14}, {"member": "bare Ru(0001)", "note": "3d5/2 of surface Ru bonded to 9 Ru, and to O of the species", "r²SCAN": -0.17, "RPBE": -0.17, "PBEsol": -0.14}, {"member": "Ru(0001), with a quarter layer of O in hcp hollows (2×2)", "note": "3d5/2 of surface Ru bonded to 9 Ru, and to O of the species", "r²SCAN": -0.28, "RPBE": -0.26, "PBEsol": -0.23}, {"member": "bare Mo(110)", "note": "3d5/2 of surface Mo bonded to 10 Mo, and to O of the species", "r²SCAN": -0.09, "RPBE": -0.11, "PBEsol": -0.1}, {"member": "Mo(110), with half a layer of O in threefold hollows (2×1)", "note": "3d5/2 of surface Mo bonded to O and 10 Mo, and to O of the species", "r²SCAN": 0.3, "RPBE": 0.24, "PBEsol": 0.25}, {"member": "bare W(110)", "note": "4f7/2 of surface W bonded to 10 W, and to O of the species; its sort is unchecked against measurements", "r²SCAN": 0.07, "RPBE": 0.06, "PBEsol": 0.07}, {"member": "bare TiN(100)", "note": "2p3/2 of surface Ti bonded to 5 N, and to O of the species; its sort is unchecked against measurements", "r²SCAN": 0.17, "RPBE": 0.13, "PBEsol": 0.13}, {"member": "hydroxylated monoclinic HfO₂(-111), with 2.3 terminal OH and 2.3 bridging OH per nm²", "note": "4f7/2 of surface Hf bonded to 6 O, and to O of the species; its sort is unchecked against measurements", "r²SCAN": 0.16, "HSE06": 0.18, "PBEsol": 0.15}], "agreement": {"margin": 0.1, "all methods": {"on_each_member's_sign": {"agree": 6, "disagree": 0, "too_close_to_tell": 3}, "on_each_pair's_order": {"agree": 26, "disagree": 0, "too_close_to_tell": 10}}, "PBEsol against r²SCAN": {"on_each_member's_sign": {"agree": 6, "disagree": 0, "too_close_to_tell": 3}, "on_each_pair's_order": {"agree": 26, "disagree": 0, "too_close_to_tell": 10}, "mean_difference": -0.00889, "mean_absolute_difference_as_percent_of_the_mean_size": 14.0, "mean_absolute_difference_in_changes_between_members_as_percent_of_their_mean_size": 14.1}, "RPBE against r²SCAN": {"on_each_member's_sign": {"agree": 5, "disagree": 0, "too_close_to_tell": 3}, "on_each_pair's_order": {"agree": 22, "disagree": 0, "too_close_to_tell": 6}, "mean_difference": -0.02, "mean_absolute_difference_as_percent_of_the_mean_size": 12.8, "mean_absolute_difference_in_changes_between_members_as_percent_of_their_mean_size": 12.1}}}, {"quantity": "O 1s binding energy from the clean face's vacuum level, in eV", "methods_and_checks": ["Plane-wave PAW DFT in VASP 6.6.1, as the difference of total energies with and without a core hole, corrected on a surface for the hole's periodic images. Each functional takes the same structure, which r²SCAN+rVV10 in our DFT code relaxed, mostly from a learned potential's proposal. Each element's binding energies are tied to one measured line, so the functionals' agreement on their size shows little, and it's their changes between members that test them. The runs have a frozen core, and on our test molecules r²SCAN's 2p shifts of Al, Si, P and S were on average 6 to 7% larger than all-electron PySCF's, by up to 0.6 eV, and some metals' were off by as large a share or more. A small shift whose initial- and final-state parts nearly cancel can be off by a larger one. A member with unlike atoms of an element gives the sort that its note names. Unless the quantity names an element, that atom can be of another element from one member to the next, as the one that binds comes first. Outside metals each face has its own zero, its vacuum level, so a change of binding energy between faces includes that of their potentials, and spectra wouldn't show it as it stands. Members can differ in their site and coverage, and their own records have the known errors."], "members": [{"member": "hydroxylated α-Al₂O₃(0001), with 15.3 bridging OH per nm²", "note": "1s of O in iPrOH (which has no bond to the surface), bonded to H and C", "r²SCAN": 536.54, "HSE06": 536.52, "PBEsol": 536.59}, {"member": "hydroxylated monoclinic HfO₂(-111), with 2.3 terminal OH and 2.3 bridging OH per nm²", "note": "1s of O in iPrOH, bonded to H and C, and to Hf of the surface; its sort is unchecked against measurements", "r²SCAN": 537.62, "HSE06": 537.63, "PBEsol": 537.63}, {"member": "amorphous SiO₂ with 4.1 OH per nm²", "note": "1s of O in iPrOH (which has no bond to the surface), bonded to H and C; its sort is unchecked against measurements", "r²SCAN": 538.3, "HSE06": 538.29, "PBEsol": 538.32}, {"member": "α-cristobalite SiO₂(101) with 4.9 single silanols per nm²", "note": "1s of O in iPrOH (which has no bond to the surface), bonded to H and C; its sort is unchecked against measurements", "r²SCAN": 538.63, "HSE06": 538.62, "PBEsol": 538.68}, {"member": "α-cristobalite SiO₂(101) with 2.4 OSiMe₃ and 2.4 OH per nm²", "note": "1s of O in iPrOH (which has no bond to the surface), bonded to H and C; its sort is unchecked against measurements", "r²SCAN": 537.47, "HSE06": 537.45, "PBEsol": 537.49}], "agreement": {"margin": 0.1, "all methods": {"on_each_member's_sign": {"agree": 5, "disagree": 0}, "on_each_pair's_order": {"agree": 10, "disagree": 0}}, "HSE06 against r²SCAN": {"on_each_member's_sign": {"agree": 5, "disagree": 0}, "on_each_pair's_order": {"agree": 10, "disagree": 0}, "mean_difference": -0.01, "mean_absolute_difference_as_percent_of_the_mean_size": 0.0, "mean_absolute_difference_in_changes_between_members_as_percent_of_their_mean_size": 1.4}, "PBEsol against r²SCAN": {"on_each_member's_sign": {"agree": 5, "disagree": 0}, "on_each_pair's_order": {"agree": 10, "disagree": 0}, "mean_difference": 0.03, "mean_absolute_difference_as_percent_of_the_mean_size": 0.0, "mean_absolute_difference_in_changes_between_members_as_percent_of_their_mean_size": 2.2}}}, {"quantity": "C 1s binding energy from the clean face's vacuum level, in eV", "methods_and_checks": ["Plane-wave PAW DFT in VASP 6.6.1, as the difference of total energies with and without a core hole, corrected on a surface for the hole's periodic images. Each functional takes the same structure, which r²SCAN+rVV10 in our DFT code relaxed, mostly from a learned potential's proposal. Each element's binding energies are tied to one measured line, so the functionals' agreement on their size shows little, and it's their changes between members that test them. The runs have a frozen core, and on our test molecules r²SCAN's 2p shifts of Al, Si, P and S were on average 6 to 7% larger than all-electron PySCF's, by up to 0.6 eV, and some metals' were off by as large a share or more. A small shift whose initial- and final-state parts nearly cancel can be off by a larger one. A member with unlike atoms of an element gives the sort that its note names. Unless the quantity names an element, that atom can be of another element from one member to the next, as the one that binds comes first. Outside metals each face has its own zero, its vacuum level, so a change of binding energy between faces includes that of their potentials, and spectra wouldn't show it as it stands. Members can differ in their site and coverage, and their own records have the known errors."], "members": [{"member": "hydroxylated α-Al₂O₃(0001), with 15.3 bridging OH per nm²", "note": "1s of C in iPrOH (which has no bond to the surface), bonded to H, O and 2 C", "r²SCAN": 291.17, "HSE06": 291.22, "PBEsol": 291.2}, {"member": "hydroxylated monoclinic HfO₂(-111), with 2.3 terminal OH and 2.3 bridging OH per nm²", "note": "1s of C in iPrOH, bonded to H, O and 2 C; its sort is unchecked against measurements", "r²SCAN": 291.67, "HSE06": 291.75, "PBEsol": 291.65}, {"member": "amorphous SiO₂ with 4.1 OH per nm²", "note": "1s of C in iPrOH (which has no bond to the surface), bonded to H, O and 2 C; its sort is unchecked against measurements", "r²SCAN": 292.06, "HSE06": 292.11, "PBEsol": 292.05}, {"member": "α-cristobalite SiO₂(101) with 4.9 single silanols per nm²", "note": "1s of C in iPrOH (which has no bond to the surface), bonded to H, O and 2 C; its sort is unchecked against measurements", "r²SCAN": 292.51, "HSE06": 292.57, "PBEsol": 292.53}, {"member": "α-cristobalite SiO₂(101) with 2.4 OSiMe₃ and 2.4 OH per nm²", "note": "1s of C in iPrOH (which has no bond to the surface), bonded to H, O and 2 C; its sort is unchecked against measurements", "r²SCAN": 291.34, "HSE06": 291.38, "PBEsol": 291.33}], "agreement": {"margin": 0.1, "all methods": {"on_each_member's_sign": {"agree": 5, "disagree": 0}, "on_each_pair's_order": {"agree": 10, "disagree": 0}}, "HSE06 against r²SCAN": {"on_each_member's_sign": {"agree": 5, "disagree": 0}, "on_each_pair's_order": {"agree": 10, "disagree": 0}, "mean_difference": 0.056, "mean_absolute_difference_as_percent_of_the_mean_size": 0.0, "mean_absolute_difference_in_changes_between_members_as_percent_of_their_mean_size": 2.6}, "PBEsol against r²SCAN": {"on_each_member's_sign": {"agree": 5, "disagree": 0}, "on_each_pair's_order": {"agree": 10, "disagree": 0}, "mean_difference": 0.002, "mean_absolute_difference_as_percent_of_the_mean_size": 0.0, "mean_absolute_difference_in_changes_between_members_as_percent_of_their_mean_size": 3.8}}}]}